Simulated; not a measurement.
{"formula": "La2MgNiO6", "space_group": "C2/m", "property": "spin–orbit splittings at the band edges", "method": {"name": "r²SCAN with spin–orbit coupling", "program": "dft", "known_error": "In our tests on 11 semiconductors with no atom heavier than tellurium, r²SCAN's split-off energies were typically 5% under the measured ones (in Carrier and Wei, arXiv:cond-mat/0403409), while its gaps are usually too narrow, and its spin splittings have had only one test against measurement (Sakano et al., arXiv:1205.3005)."}, "notes": ["The bands, and so the gap, were made self-consistent with spin–orbit coupling, with no atom moved.", "The crystal has an inversion, which with time reversal keeps every level twofold, so no band's spins are split.", "Coordinates of k are in the reciprocal axes of the conventional cell.", "The remaining notes are on the crystal's structure and ground state.", "In a compound of low-spin Fe, Co or Ni without moments, the gap in r²SCAN+U can be too wide as well as too narrow."], "structure": {"cell": {"a": 9.404, "b": 5.417, "c": 5.49, "beta": 125.39}, "sites": [["La", "4i", 0.2491, 0, 0.7461], ["Mg", "2a", 0, 0, 0], ["Ni", "2d", 0, 0.5, 0.5], ["O", "4i", 0.2603, 0, 0.2005], ["O", "8j", 0.032, 0.2585, 0.2935]], "relaxed_in": "r²SCAN+U (U = 2.4 eV on Ni)", "starting_structure": "a calculated one from the Alexandria database"}, "values": {"r²SCAN_gap_without_the_coupling_eV": 1.61, "r²SCAN_gap_with_the_coupling_eV": 1.61, "valence_top_at": "near k = (0.38, 0, −0.06)", "conduction_bottom_at": "zone-boundary point k = (1, 0, 0)", "valence_spin_splitting_meV": 0, "valence_spin_splitting_coefficient_α_eV_Å": 0, "conduction_spin_splitting_meV": 0, "conduction_spin_splitting_coefficient_α_eV_Å": 0}, "ground_state": {"method": "r²SCAN+U", "program": "dft", "energy_above_hull_meV_per_atom": 0, "magnetic_order": "none"}, "notes_on_the_results": {"notes": ["Without the coupling, neither edge is a threefold level that lies clear of the other bands, so no split-off energy is given."]}, "run_times": {"this_property": ["r²SCAN single point, 2 runs (10 atoms): 7 s (72 k-points) and 21 s (7×7×7 k-mesh) on 4 vCPUs (AMD EPYC).", "r²SCAN single point with band energies, 2 runs (10 atoms, 72 k-points): 9 s (bands at 16 k-points) and 15 s (bands at 152 k-points) on 4 vCPUs (AMD EPYC).", "r²SCAN+SOC single point with band energies (10 atoms, 72 k-points, with a search for the band edges over many further k-points): 10 s on 16 vCPUs (AMD EPYC).", "Together these used 6.1 vCPU-minutes."]}}